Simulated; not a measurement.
{"formula": "ZnIn2SnAs4", "space_group": "I-42m", "property": "effective masses", "method": {"name": "r²SCAN+rVV10 without spin–orbit coupling or phonons, as the bare bands' conductivity masses, averaged over each edge's carriers at 300 K", "program": "The DFT code and BoltzTraP2 26.3.1"}, "notes": ["A carrier's mass is the harmonic mean over directions.", "The distance to the next band is the least at one k-point, among the states within 0.1 eV of the edge.", "A density-of-states mass gives the effective density of states at 300 K, and can lie under the conductivity mass where a band isn't parabolic.", "Spin–orbit coupling on its heavy atoms can change the masses markedly.", "Spin–orbit coupling splits a degenerate valence top, and can make the holes' density-of-states mass lighter.", "The remaining notes are on the crystal's structure and ground state.", "The ground state's two gaps alone don't show whether spin–orbit coupling has inverted the bands.", "With spin–orbit coupling a gap in r²SCAN+rVV10 is usually too narrow, unless the bands are inverted, so it needn't be nearer the real one than the gap without."], "caution": "Some of these results are doubtful; see the notes after them.", "values": {"electron_mass_mₑ": 0.025, "electron_masses_by_direction_mₑ": {"in the ab plane": 0.024, "along c": 0.027}, "electron_density_of_states_mass_mₑ": 0.021, "effective_density_of_conduction_states_at_300_K_per_cm3": 7.5e+16, "conduction_bottom_at": "Γ", "distance_to_the_next_conduction_band_eV": 1.3, "hole_mass_mₑ": 0.39, "hole_masses_by_direction_mₑ": {"in the ab plane": 0.39, "along c": 0.4}, "hole_density_of_states_mass_mₑ": 1.0, "effective_density_of_valence_states_at_300_K_per_cm3": 2.5e+19, "valence_top_at": "Γ", "distance_to_the_next_valence_band_eV": 0.0}, "structure": {"cell": {"a": 5.958, "c": 11.958}, "sites": [["Zn", "2a", 0, 0, 0], ["In", "4d", 0, 0.5, 0.25], ["Sn", "2b", 0, 0, 0.5], ["As", "8i", 0.2389, 0.2389, 0.1193]], "relaxed_in": "r²SCAN+rVV10", "starting_structure": "a calculated one from the Materials Project"}, "ground_state": {"method": "r²SCAN+rVV10", "program": "dft", "energy_above_hull_meV_per_atom": 6, "magnetic_order": "none"}, "notes_on_the_results": {"notes": ["Two bands meet at the valence top.", "The gap of these bands, 0.21 eV, is well under HSE06's with spin–orbit coupling, 0.43, so a light band's mass is probably too light.", "The remaining notes are on the crystal's structure and ground state.", "In r²SCAN+rVV10, a gap as narrow as this crystal's is often half the real one, or less."], "on_the_method": {"known_error": "These bands' gap is far from HSE06's, which our tests don't cover, and a light band's mass can then be off by a factor of two or more."}}, "run_times": {"this_property": ["r²SCAN+rVV10 single point with band energies (8 atoms, 147 k-points, bands at 30 k-points): 22 s on 4 vCPUs (AMD EPYC).", "r²SCAN+rVV10 single point with band energies, 5 runs (8 atoms, 147 k-points): from 12 s (bands at 114 k-points) to 31 s (bands at 320 k-points) on 16 vCPUs (AMD EPYC), summing to 2.0 min.", "BoltzTraP2, band interpolation and Boltzmann transport (8 atoms, 4 bands, 630 irreducible k-points): 14 s on 4 vCPUs (AMD EPYC).", "Together these used 34 vCPU-minutes."]}}